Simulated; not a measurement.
{"formula": "RbLiZnS2", "space_group": "I-4m2", "property": "band gap", "method": {"name": "HSE06, without phonons or spin–orbit coupling, but for the values that name the coupling", "program": "dft", "known_error": "In our tests on 150 semiconductors to which it gave 1 to 4 eV, HSE06 missed the measured gap by 0.3 eV on average, and was up to about 1 eV too narrow in ionic ones."}, "values": {"band_gap_eV": 3.7, "gap_type": "direct", "valence_top_at": "Γ", "conduction_bottom_at": "Γ", "least_direct_gap_eV": 3.7, "band_gap_with_spin_orbit_eV": 3.67}, "structure": {"cell": {"a": 3.985, "c": 13.603}, "sites": [["Rb", "2a", 0, 0, 0], ["Li", "2c", 0, 0.5, 0.25], ["Zn", "2d", 0, 0.5, 0.75], ["S", "4e", 0, 0, 0.3472]], "relaxed_in": "r²SCAN", "starting_structure": "a calculated one from the Materials Project"}, "ground_state": {"method": "r²SCAN", "program": "dft", "energy_above_hull_meV_per_atom": 0, "band_gap_eV": 3.13, "magnetic_order": "none"}, "notes_on_the_results": {"notes": ["The gap with spin–orbit coupling is HSE06's, less the 0.03 eV that the coupling takes from the gap in r²SCAN on this structure."]}, "run_times": {"this_property": ["HSE06 single point with band energies (5 atoms, 75 k-points, bands at 3 k-points): 6 s on 16 vCPUs (Intel Xeon).", "r²SCAN+SOC single point with band energies (5 atoms, 100 k-points, with a search for the band edges over many further k-points): 7 s on 16 vCPUs (AMD EPYC).", "Together these used 3.5 vCPU-minutes.", "Of these, the runs added for a study of the band edges with spin–orbit coupling (methods run: r²SCAN+SOC) used 1.9 vCPU-minutes.", "A calculation may also rest on runs that weren't added for it."]}}